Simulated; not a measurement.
{"formula": "Ba4GeN4", "space_group": "P-1", "property": "spin–orbit splittings at the band edges", "method": {"name": "r²SCAN with spin–orbit coupling", "program": "dft", "known_error": "In our tests on 11 semiconductors with no atom heavier than tellurium, r²SCAN's split-off energies were typically 5% under the measured ones (in Carrier and Wei, arXiv:cond-mat/0403409), while its gaps are usually too narrow, and its spin splittings have had only one test against measurement (Sakano et al., arXiv:1205.3005)."}, "notes": ["The bands, and so the gap, were made self-consistent with spin–orbit coupling, with no atom moved.", "The crystal has an inversion, which with time reversal keeps every level twofold, so no band's spins are split.", "Coordinates of k are in the reciprocal axes of the conventional cell.", "The remaining notes are on the crystal's structure and ground state.", "The gap in r²SCAN is typically 20 to 30% too narrow, by our tests."], "structure": {"cell": {"a": 6.911, "b": 6.92, "c": 9.091, "alpha": 83.85, "beta": 74.11, "gamma": 63.63}, "sites": [["Ba", "2i", 0.0199, 0.2275, 0.0572], ["Ba", "2i", 0.1118, 0.3318, 0.633], ["Ba", "2i", 0.2702, 0.7974, 0.5438], ["Ba", "2i", 0.4233, 0.7399, 0.1312], ["Ge", "2i", 0.3626, 0.2669, 0.2447], ["N", "2i", 0.1441, 0.1651, 0.3477], ["N", "2i", 0.2312, 0.4601, 0.0888], ["N", "2i", 0.3434, 0.9515, 0.835], ["N", "2i", 0.3446, 0.4717, 0.3812]], "relaxed_in": "r²SCAN", "starting_structure": "a calculated one from the Materials Project"}, "values": {"r²SCAN_gap_without_the_coupling_eV": 1.5, "r²SCAN_gap_with_the_coupling_eV": 1.5, "valence_top_at": "zone-boundary point k = (0.5, 0.5, 0.5)", "conduction_bottom_at": "zone-boundary point k = (0.5, 0.5, 0.5)", "valence_spin_splitting_meV": 0, "valence_spin_splitting_coefficient_α_eV_Å": 0, "conduction_spin_splitting_meV": 0, "conduction_spin_splitting_coefficient_α_eV_Å": 0}, "ground_state": {"method": "r²SCAN", "program": "dft", "energy_above_hull_meV_per_atom": 44, "magnetic_order": "none"}, "notes_on_the_results": {"notes": ["Without the coupling, neither edge is a threefold level that lies clear of the other bands, so no split-off energy is given."]}, "run_times": {"this_property": ["r²SCAN+SOC single point with band energies (18 atoms, 32 k-points, with a search for the band edges over many further k-points): 21 s on 16 vCPUs (AMD EPYC)."]}}